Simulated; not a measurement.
{"material": "Sn(100) on LaAlO₃(10−14) (rhombohedral perovskite structure)", "family": "metal films on oxides and halides", "design": {"metal": "Sn(100)", "substrate": "LaAlO3(10-14)"}, "interface": "Sn(100) on LaAlO₃(10−14) (rhombohedral perovskite structure)", "metal_structure": "β-tin", "model": "A clean film on a clean face, at 0 K. It is strained to a common cell with at least six of its atoms to a layer, and never to a smaller one or a multiple of that, even where the two lattices match, so it usually meets the face at many different sites. The work of adhesion is the work to part them, or twice the metal's surface energy if that is less. The contact angle follows from it by the Young–Dupré equation.", "method": "r²SCAN+rVV10 with PAW at 450 eV, in the DFT code. The learned potential PET-MAD searched for the face's reconstruction and the film's placing, and DFT relaxed the lowest that it found, with the ceramic's lower half held and the film's outer layers rigid. There is no dipole correction. Each material's crystal and surface energy, and an insulator's band edges, were calculated once beforehand, and aren't among this design's timed runs.", "check_against_measurements": {"summary": "The work of adhesion was compared with published wetting, mostly read at second hand (Harding 1970, Ogino 1973, Li 1992, Gladkikh 2015, and others). Nearly all is of liquid drops, whose works were divided by 0.78, the median ratio of the liquids' measured tensions to the calculated surface energies. On 46 pairs, changes were 0.73 J/m² off, against 0.84 for predicting none, but changes of substrate alone were no better than predicting none, and Fe, Co and Ni on silica came out about 1 J/m² too low. So the least change is supported only for a change of metal. A single contact angle, fitted to all pairs, does better, at 0.60. Pairs that reacted in the laboratory were left out, though some are allowed here, such as Ti on MgO. The angle was not scored, and the height and the barrier are unchecked. Three pairs that were found later, on Y₂O₃ and BaTiO₃, were missed by 0.4 to 0.6 J/m², and leave those figures nearly as they are. Only 16 of the listed crystals were compared, so the rest are unchecked, as are films of Sb, Bi and compounds.", "properties": {"work of adhesion": {"bar": "missed, with an error in a change of 0.73 J/m² where at most 0.45 was allowed, and 73% of signs right where 80% were needed", "least_change_taken_as_resolved": "0.8 J/m²"}}, "failed": {"a work of adhesion's change between two substrates": "an error in a change of 0.68 J/m², against a bar of 0.45 and 0.60 for predicting no change"}}, "known_limit": "The work to part is the strained film's, while the metal's surface energy is the unstrained one. The contact angle, the cap on the work of adhesion and any interface energy therefore mix the two, and may be biased where the strain changes the film's area by over 5%, as it does in this cell. The size of that bias wasn't calculated.", "warnings": ["To fit the cell, the film is strained by over 7% in one direction, far more than a thick film would hold. The work to part is that strained film's, while the metal's surface energy, which sets the contact angle and caps the work of adhesion, is the unstrained one."], "work_of_adhesion_J_per_m2": 0.78, "work_to_part_J_per_m2": 0.78, "work_to_part_before_sides_relax_J_per_m2": 0.96, "work_to_part_by_PET_MAD_J_per_m2": 0.45, "given_back_as_sides_relax_J_per_m2": {"film": 0.05, "ceramic": 0.13}, "contact_angle_degrees": 72, "metal_surface_energy_J_per_m2": 0.59, "ceramic_surface_energy_mean_of_both_faces_J_per_m2": 1.85, "first_layer_above_highest_ceramic_atom_angstrom": 2.16, "first_layer_to_nearest_ceramic_atom": {"Sn–O": {"least_angstrom": 2.17, "mean_angstrom": 2.87, "film_atoms": 14, "film_atoms_near_the_least": 6, "near_means_within_angstrom": 0.35}, "Sn–La": {"least_angstrom": 3.53, "mean_angstrom": 3.64, "film_atoms": 14, "film_atoms_near_the_least": 12, "near_means_within_angstrom": 0.35}, "Sn–Al": {"least_angstrom": 3.46, "mean_angstrom": 3.74, "film_atoms": 14, "film_atoms_near_the_least": 10, "near_means_within_angstrom": 0.35}}, "in_the_top_angstrom_of_a_cell_of_the_bare_face": "4 O and 2 La", "area_angstrom2": 121.5, "film_principal_strains": [0.0274, -0.0876], "angle_as_laid_between_film_shortest_in_plane_bond_and_face_shortest_repeat_degrees": 16.8, "k_mesh": [5, 1, 1], "electron_barrier_with_HSE06_edges_eV": 1.48, "ceramic_HSE06_gap_on_its_mesh_eV": 5.29, "barrier_range_over_the_middle_atoms_eV": 0.25, "barrier_definition": "The bulk's HSE06 conduction edge, lined up on the electrostatic potential at the slab's middle atoms, less the slab's r²SCAN+rVV10 Fermi level. The range is the span of those atoms' line-ups. That span is between single sites of a thin, relaxed slab, and isn't the mean's error. In 173 test designs the innermost atoms alone moved the mean by at most about 0.25 eV.", "bulk_HSE06_and_r2SCAN_edges_seconds_on_16_CPUs": 36, "crystals": ["LaAlO₃ is indexed in R-3c, with a = 5.353 Å, c = 13.077 Å, as DFT relaxed it. It started from the Crystallography Open Database's entry 1521190, which PET-MAD relaxed first."], "structure_relaxed_by_PET_MAD": {"cell_angstrom": [[-3.093, 4.37, 0.0], [-18.522, -13.109, 0.0], [0.0, 0.0, 32.343]], "elements": ["O", "O", "O", "O", "O", "O", "La", "La", "La", "Al", "Al", "Al", "Al", "Al", "Al", "La", "La", "La", "O", "O", "O", "O", "O", "O", "O", "O", "O", "O", "O", "O", "O", "O", "O", "O", "O", "O", "La", "La", "La", "La", "La", "La", "Al", "Al", "Al", "Al", "Al", "Al", "O", "O", "O", "O", "O", "O", "O", "O", "O", "O", "O", "O", "O", "O", "O", "O", "O", "O", "La", "La", "La", "La", "La", "La", "Al", "Al", "Al", "Al", "Al", "Al", "O", "O", "O", "O", "O", "O", "O", "O", "O", "O", "O", "O", "O", "O", "O", "O", "O", "O", "La", "La", "La", "Al", "Al", "Al", "La", "La", "La", "Al", "Al", "Al", "O", "O", "O", "O", "O", "O", "O", "O", "O", "O", "O", "O", "Sn", "Sn", "Sn", "Sn", "Sn", "Sn", "Sn", "Sn", "Sn", "Sn", "Sn", "Sn", "Sn", "Sn", "Sn", "Sn", "Sn", "Sn", "Sn", "Sn", "Sn", "Sn", "Sn", "Sn", "Sn", "Sn", "Sn", "Sn", "Sn", "Sn", "Sn", "Sn", "Sn", "Sn", "Sn", "Sn", "Sn", "Sn", "Sn", "Sn", "Sn", "Sn", "Sn", "Sn", "Sn", "Sn", "Sn", "Sn", "Sn", "Sn", "Sn", "Sn", "Sn", "Sn", "Sn", "Sn"], "positions_angstrom": [[-5.192, 0.827, 5.5], [-11.366, -3.542, 5.5], [-17.54, -7.912, 5.5], [-7.125, -2.988, 5.5], [-13.299, -7.357, 5.5], [-19.473, -11.727, 5.5], [-6.18, -1.087, 6.442], [-12.354, -5.456, 6.442], [-18.528, -9.826, 6.442], [-6.291, -4.184, 6.59], [-12.465, -8.553, 6.59], [-18.639, -12.923, 6.59], [-6.043, 2.012, 6.59], [-12.217, -2.358, 6.59], [-18.391, -6.727, 6.59], [-3.085, 1.086, 6.442], [-9.259, -3.283, 6.442], [-15.433, -7.653, 6.442], [-7.694, 1.06, 6.476], [-13.868, -3.309, 6.476], [-20.042, -7.679, 6.476], [-1.564, -1.055, 6.476], [-7.738, -5.425, 6.476], [-13.912, -9.794, 6.476], [-3.945, -1.035, 7.612], [-10.119, -5.405, 7.612], [-16.293, -9.774, 7.612], [-2.294, 3.178, 7.612], [-8.467, -1.192, 7.612], [-14.641, -5.561, 7.612], [-5.43, 1.244, 8.087], [-11.604, -3.126, 8.087], [-17.778, -7.495, 8.087], [-6.812, -3.35, 8.087], [-12.986, -7.72, 8.087], [-19.16, -12.09, 8.087], [-1.53, -1.082, 9.212], [-7.704, -5.452, 9.212], [-13.878, -9.821, 9.212], [-7.708, 1.101, 9.212], [-13.882, -3.268, 9.212], [-20.056, -7.638, 9.212], [-4.616, 0.005, 9.183], [-10.79, -4.365, 9.183], [-16.963, -8.734, 9.183], [-7.71, -2.17, 9.183], [-13.883, -6.54, 9.183], [-20.057, -10.909, 9.183], [-3.015, 1.014, 9.175], [-9.189, -3.355, 9.175], [-15.363, -7.725, 9.175], [-6.226, -0.996, 9.175], [-12.399, -5.365, 9.175], [-18.573, -9.735, 9.175], [-2.43, 3.291, 10.459], [-8.604, -1.079, 10.459], [-14.777, -5.448, 10.459], [-3.884, -1.201, 10.459], [-10.058, -5.57, 10.459], [-16.232, -9.94, 10.459], [-5.257, 1.106, 10.608], [-11.431, -3.263, 10.608], [-17.605, -7.633, 10.608], [-6.884, -3.141, 10.608], [-13.058, -7.511, 10.608], [-19.232, -11.88, 10.608], [-6.149, -1.074, 11.816], [-12.328, -5.44, 11.825], [-18.502, -9.814, 11.826], [-3.062, 1.108, 11.824], [-9.242, -3.262, 11.825], [-15.414, -7.628, 11.817], [-6.16, -4.367, 11.873], [-12.309, -8.72, 11.874], [-18.492, -13.1, 11.89], [-6.146, 2.214, 11.872], [-12.336, -2.162, 11.89], [-18.518, -6.543, 11.875], [-7.635, 1.021, 11.91], [-13.803, -3.349, 11.896], [-19.984, -7.728, 11.896], [-1.577, -0.982, 11.896], [-7.762, -5.357, 11.899], [-13.927, -9.727, 11.912], [-3.946, -1.004, 13.01], [-10.144, -5.37, 13.02], [-16.315, -9.759, 13.012], [-2.268, 3.139, 13.018], [-8.457, -1.217, 13.011], [-14.608, -5.577, 13.009], [-6.813, -3.354, 13.458], [-12.945, -7.695, 13.458], [-19.122, -12.1, 13.49], [-5.389, 1.266, 13.45], [-11.6, -3.093, 13.487], [-17.779, -7.498, 13.457], [-1.542, -1.066, 14.652], [-7.661, -5.41, 14.658], [-13.864, -9.786, 14.546], [-4.537, -0.09, 14.456], [-10.713, -4.446, 14.448], [-16.876, -8.823, 14.453], [-7.668, 1.105, 14.535], [-13.87, -3.285, 14.658], [-20.0, -7.612, 14.665], [-7.762, -2.06, 14.449], [-13.945, -6.438, 14.455], [-20.106, -10.813, 14.445], [-2.992, 1.027, 14.526], [-9.213, -3.286, 14.522], [-15.364, -7.683, 14.456], [-6.18, -1.022, 14.451], [-12.374, -5.356, 14.529], [-18.515, -9.785, 14.525], [-20.936, -9.685, 15.636], [-8.515, -0.882, 15.623], [-14.836, -5.36, 15.623], [-3.816, -1.29, 15.622], [-9.918, -5.602, 15.635], [-16.019, -9.93, 15.622], [-18.547, -4.944, 17.725], [-21.133, -6.76, 17.998], [-23.68, -8.563, 18.031], [-26.239, -10.39, 17.704], [-29.013, -12.319, 17.745], [-31.65, -14.222, 17.782], [-34.316, -16.085, 17.706], [-18.147, -7.958, 17.748], [-20.823, -9.832, 17.779], [-23.466, -11.73, 17.686], [-26.234, -13.654, 17.698], [-28.797, -15.488, 18.005], [-31.341, -17.292, 18.027], [-33.918, -19.108, 17.722], [-15.619, -6.139, 20.96], [-18.243, -8.015, 20.712], [-20.917, -9.899, 21.023], [-23.572, -11.788, 20.66], [-26.21, -13.632, 20.973], [-28.851, -15.502, 20.887], [-31.505, -17.374, 20.902], [-18.333, -4.79, 20.961], [-20.976, -6.668, 20.879], [-23.622, -8.538, 20.904], [-26.259, -10.406, 20.969], [-28.9, -12.252, 20.693], [-31.554, -14.139, 21.023], [-34.234, -16.024, 20.688], [-18.738, -5.078, 23.91], [-21.384, -6.95, 23.91], [-24.03, -8.823, 23.91], [-26.676, -10.695, 23.91], [-29.322, -12.568, 23.91], [-31.968, -14.441, 23.91], [-34.614, -16.313, 23.91], [-17.854, -7.73, 23.91], [-20.5, -9.603, 23.91], [-23.146, -11.476, 23.91], [-25.792, -13.348, 23.91], [-28.438, -15.221, 23.91], [-31.084, -17.094, 23.91], [-33.73, -18.966, 23.91], [-15.869, -6.326, 26.843], [-18.515, -8.198, 26.843], [-21.161, -10.071, 26.843], [-23.807, -11.944, 26.843], [-26.453, -13.816, 26.843], [-29.099, -15.689, 26.843], [-31.745, -17.562, 26.843], [-18.077, -4.609, 26.843], [-20.723, -6.482, 26.843], [-23.369, -8.355, 26.843], [-26.015, -10.227, 26.843], [-28.661, -12.1, 26.843], [-31.307, -13.973, 26.843], [-33.953, -15.845, 26.843]]}, "structure_relaxed_by_DFT": {"cell_angstrom": [[-3.093, 4.37, 0.0], [-18.522, -13.109, 0.0], [0.0, 0.0, 32.343]], "elements": ["O", "O", "O", "O", "O", "O", "La", "La", "La", "Al", "Al", "Al", "Al", "Al", "Al", "La", "La", "La", "O", "O", "O", "O", "O", "O", "O", "O", "O", "O", "O", "O", "O", "O", "O", "O", "O", "O", "La", "La", "La", "La", "La", "La", "Al", "Al", "Al", "Al", "Al", "Al", "O", "O", "O", "O", "O", "O", "O", "O", "O", "O", "O", "O", "O", "O", "O", "O", "O", "O", "La", "La", "La", "La", "La", "La", "Al", "Al", "Al", "Al", "Al", "Al", "O", "O", "O", "O", "O", "O", "O", "O", "O", "O", "O", "O", "O", "O", "O", "O", "O", "O", "La", "La", "La", "Al", "Al", "Al", "La", "La", "La", "Al", "Al", "Al", "O", "O", "O", "O", "O", "O", "O", "O", "O", "O", "O", "O", "Sn", "Sn", "Sn", "Sn", "Sn", "Sn", "Sn", "Sn", "Sn", "Sn", "Sn", "Sn", "Sn", "Sn", "Sn", "Sn", "Sn", "Sn", "Sn", "Sn", "Sn", "Sn", "Sn", "Sn", "Sn", "Sn", "Sn", "Sn", "Sn", "Sn", "Sn", "Sn", "Sn", "Sn", "Sn", "Sn", "Sn", "Sn", "Sn", "Sn", "Sn", "Sn", "Sn", "Sn", "Sn", "Sn", "Sn", "Sn", "Sn", "Sn", "Sn", "Sn", "Sn", "Sn", "Sn", "Sn"], "positions_angstrom": [[-5.192, 0.827, 5.5], [-11.366, -3.542, 5.5], [-17.54, -7.912, 5.5], [-7.125, -2.988, 5.5], [-13.299, -7.357, 5.5], [-19.473, -11.727, 5.5], [-6.18, -1.087, 6.442], [-12.354, -5.456, 6.442], [-18.528, -9.826, 6.442], [-6.291, -4.184, 6.59], [-12.465, -8.553, 6.59], [-18.639, -12.923, 6.59], [-6.043, 2.012, 6.59], [-12.217, -2.358, 6.59], [-18.391, -6.727, 6.59], [-3.085, 1.086, 6.442], [-9.259, -3.283, 6.442], [-15.433, -7.653, 6.442], [-7.694, 1.06, 6.476], [-13.868, -3.309, 6.476], [-20.042, -7.679, 6.476], [-1.564, -1.055, 6.476], [-7.738, -5.425, 6.476], [-13.912, -9.794, 6.476], [-3.945, -1.035, 7.612], [-10.119, -5.405, 7.612], [-16.293, -9.774, 7.612], [-2.294, 3.178, 7.612], [-8.467, -1.192, 7.612], [-14.641, -5.561, 7.612], [-5.43, 1.244, 8.087], [-11.604, -3.126, 8.087], [-17.778, -7.495, 8.087], [-6.812, -3.35, 8.087], [-12.986, -7.72, 8.087], [-19.16, -12.09, 8.087], [-1.53, -1.082, 9.212], [-7.704, -5.452, 9.212], [-13.878, -9.821, 9.212], [-7.708, 1.101, 9.212], [-13.882, -3.268, 9.212], [-20.056, -7.638, 9.212], [-4.616, 0.005, 9.183], [-10.79, -4.365, 9.183], [-16.963, -8.734, 9.183], [-7.71, -2.17, 9.183], [-13.883, -6.54, 9.183], [-20.057, -10.909, 9.183], [-3.015, 1.014, 9.175], [-9.189, -3.355, 9.175], [-15.363, -7.725, 9.175], [-6.226, -0.996, 9.175], [-12.399, -5.365, 9.175], [-18.573, -9.735, 9.175], [-2.43, 3.291, 10.459], [-8.604, -1.079, 10.459], [-14.777, -5.448, 10.459], [-3.884, -1.201, 10.459], [-10.058, -5.57, 10.459], [-16.232, -9.94, 10.459], [-5.257, 1.106, 10.608], [-11.431, -3.263, 10.608], [-17.605, -7.633, 10.608], [-6.884, -3.141, 10.608], [-13.058, -7.511, 10.608], [-19.232, -11.88, 10.608], [-6.152, -1.076, 11.849], [-12.333, -5.447, 11.85], [-18.499, -9.813, 11.851], [-3.066, 1.104, 11.85], [-9.24, -3.261, 11.851], [-15.414, -7.63, 11.852], [-6.157, -4.36, 11.876], [-12.315, -8.721, 11.877], [-18.497, -13.094, 11.888], [-6.149, 2.21, 11.876], [-12.331, -2.167, 11.888], [-18.511, -6.54, 11.877], [-7.634, 1.021, 11.89], [-13.803, -3.35, 11.88], [-19.984, -7.725, 11.881], [-1.583, -0.979, 11.876], [-7.761, -5.354, 11.878], [-13.928, -9.725, 11.89], [-3.948, -0.996, 13.006], [-10.133, -5.371, 13.01], [-16.312, -9.745, 13.0], [-2.275, 3.147, 13.011], [-8.45, -1.216, 13.008], [-14.601, -5.582, 13.0], [-6.815, -3.343, 13.431], [-12.96, -7.693, 13.43], [-19.134, -12.092, 13.462], [-5.393, 1.26, 13.431], [-11.591, -3.097, 13.463], [-17.771, -7.499, 13.43], [-1.544, -1.075, 14.638], [-7.657, -5.412, 14.636], [-13.861, -9.798, 14.568], [-4.534, -0.092, 14.47], [-10.705, -4.457, 14.435], [-16.874, -8.83, 14.464], [-7.679, 1.107, 14.551], [-13.884, -3.288, 14.635], [-19.999, -7.608, 14.632], [-7.767, -2.056, 14.464], [-13.947, -6.43, 14.47], [-20.115, -10.801, 14.435], [-2.994, 1.036, 14.498], [-9.22, -3.283, 14.492], [-15.374, -7.671, 14.463], [-6.178, -1.024, 14.454], [-12.365, -5.355, 14.491], [-18.52, -9.79, 14.484], [-20.936, -9.678, 15.631], [-8.528, -0.864, 15.612], [-14.836, -5.317, 15.596], [-3.8, -1.305, 15.611], [-9.915, -5.603, 15.631], [-16.01, -9.961, 15.595], [-18.522, -4.945, 17.832], [-21.119, -6.755, 17.94], [-23.7, -8.59, 17.965], [-26.28, -10.419, 17.799], [-29.041, -12.286, 17.628], [-31.696, -14.213, 17.795], [-34.386, -16.058, 17.6], [-18.086, -7.962, 17.625], [-20.778, -9.814, 17.796], [-23.424, -11.744, 17.602], [-26.195, -13.617, 17.789], [-28.783, -15.454, 17.934], [-31.369, -17.278, 17.972], [-33.957, -19.082, 17.839], [-15.631, -6.144, 20.896], [-18.27, -8.032, 20.644], [-20.938, -9.913, 20.988], [-23.588, -11.795, 20.598], [-26.221, -13.637, 20.912], [-28.852, -15.503, 20.843], [-31.528, -17.39, 20.881], [-18.321, -4.783, 20.898], [-20.953, -6.651, 20.861], [-23.623, -8.537, 20.863], [-26.251, -10.402, 20.913], [-28.887, -12.246, 20.618], [-31.538, -14.127, 20.989], [-34.209, -16.006, 20.623], [-18.742, -5.076, 23.868], [-21.388, -6.949, 23.868], [-24.034, -8.822, 23.868], [-26.68, -10.694, 23.868], [-29.326, -12.567, 23.868], [-31.971, -14.44, 23.868], [-34.617, -16.312, 23.868], [-17.857, -7.729, 23.868], [-20.503, -9.602, 23.868], [-23.149, -11.474, 23.868], [-25.795, -13.347, 23.868], [-28.441, -15.22, 23.868], [-31.087, -17.092, 23.868], [-33.733, -18.965, 23.868], [-15.872, -6.325, 26.802], [-18.518, -8.197, 26.802], [-21.164, -10.07, 26.802], [-23.81, -11.943, 26.802], [-26.456, -13.815, 26.802], [-29.102, -15.688, 26.802], [-31.748, -17.561, 26.802], [-18.08, -4.608, 26.802], [-20.726, -6.481, 26.802], [-23.372, -8.353, 26.802], [-26.018, -10.226, 26.802], [-28.664, -12.099, 26.802], [-31.31, -13.971, 26.802], [-33.956, -15.844, 26.802]]}, "run_times": ["search of a film's placings with PET-MAD (176 atoms): 237 s on 16 vCPUs (AMD EPYC).", "r²SCAN+rVV10 relaxation of a slab, 5 runs (56 to 176 atoms): 61 to 600 s each on 16 vCPUs (AMD EPYC, Intel Xeon).", "r²SCAN+rVV10 levels of a slab (176 atoms): 191 s on 16 vCPUs (Intel Xeon)."]}